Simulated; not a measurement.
{"formula": "Rb2NaNpS4", "space_group": "P2/m", "property": "altermagnetism and spin splitting", "method": {"name": "r²SCAN+rVV10", "program": "dft", "known_error": "Its classing of a given order agreed with a second analysis for all 137 antiferromagnets in our tests, so it is as sure as the calculated order and structure."}, "notes": ["The values leave out spin–orbit coupling.", "The remaining notes are on the crystal's structure and ground state.", "A partly filled 5f shell has several states in r²SCAN, and a calculation can end in one that is up to 0.1 eV per atom above the lowest, with another gap and another ranking of the magnetic orders.", "The moments on neptunium are the spins alone, without the orbital moment, which opposes the spin and is usually as large or larger. The real moments on neptunium, and their order, may be quite different, or they may vanish.", "r²SCAN puts the filled 5f levels of neptunium too high and the empty ones too low, so the real gap may be much wider than r²SCAN's.", "With spin–orbit coupling a gap in r²SCAN+rVV10 is usually too narrow, so it needn't be nearer the real one than the gap without.", "r²SCAN+rVV10 can choose the wrong magnetic order, or give one to a crystal that really has none."], "values": {"is_altermagnet": false, "largest_spin_moment_within_a_sphere_μB": 2.37}, "structure": {"cell": {"a": 7.012, "b": 4.122, "c": 7.874, "beta": 107.24}, "sites": [["Rb", "1a", 0, 0, 0], ["Rb", "1e", 0.5, 0.5, 0], ["Na", "1f", 0, 0.5, 0.5], ["Np", "1g", 0.5, 0, 0.5], ["S", "2m", 0.2689, 0, 0.6905], ["S", "2n", 0.2876, 0.5, 0.3078]], "relaxed_in": "r²SCAN+rVV10", "starting_structure": "a calculated one from the Alexandria database"}, "ground_state": {"method": "r²SCAN+rVV10", "program": "dft", "energy_above_hull_meV_per_atom": 62, "magnetic_order": "antiferromagnetic"}, "notes_on_the_results": {"notes": ["In the calculated order, spins are parallel out to 4.12 Å, and opposed in all of the Np–Np pairs at 7.01 Å and in none at 7.87 Å. The real crystal's pattern can be another.", "It isn't an altermagnet, since a translation takes one spin's atoms to the other's, which makes the two spins' bands the same at every k-point. None of the orders that were searched is one."]}}